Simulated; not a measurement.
{"formula": "BaTiO3", "space_group": "P6_3/mmc", "property": "electric field gradients and quadrupole couplings", "method": {"name": "r²SCAN", "program": "dft", "known_error": "In our tests on 74 crystals, 83 quadrupole couplings of various elements lay typically 10% from the measured ones, and within 25% four times in five, though small ones can be far off."}, "notes": ["The gradients are for atoms at rest. Vzz is the tensor's principal value of largest size. A coupling is the size of eQVzz/h, for the isotope's tabulated quadrupole moment Q (Stone, IAEA, INDC(NDS)-0833, 2021). A site's number counts its element's sites in the structure's order.", "The remaining notes are on the crystal's structure and ground state.", "A crystal with this formula and space group has been made, but this one began from another, predicted structure, and needn't have the same arrangement of atoms.", "The crystal lies 33 meV per atom above another structure of this formula, a measured one (COD 9016624) in space group R3m.", "The gap in r²SCAN is typically 20 to 30% too narrow, by our tests."], "structure": {"cell": {"a": 5.757, "c": 9.467}, "sites": [["Ba", "2a", 0, 0, 0], ["Ba", "2c", "1/3", "2/3", 0.25], ["Ti", "4f", "1/3", "2/3", 0.6113], ["O", "6g", 0.5, 0, 0], ["O", "6h", 0.8149, 0.6298, 0.25]], "relaxed_in": "r²SCAN", "starting_structure": "a calculated one from the Alexandria database"}, "values": {"sites": {"Ba1": {"Vzz_1e21_V_per_m2": 4.56, "asymmetry": 0.0, "isotope": "137Ba", "quadrupole_coupling_size_MHz": 26.0, "highest_NQR_line_MHz": 13.0}, "Ba2": {"Vzz_1e21_V_per_m2": 2.7, "asymmetry": 0.0, "isotope": "137Ba", "quadrupole_coupling_size_MHz": 15.4, "highest_NQR_line_MHz": 7.71}, "Ti": {"Vzz_1e21_V_per_m2": -1.11, "asymmetry": 0.0, "Vzz_axis": "along c", "isotope": "49Ti", "quadrupole_coupling_size_MHz": 6.64, "highest_NQR_line_MHz": 1.42}, "O1": {"Vzz_1e21_V_per_m2": 0.93, "asymmetry": 0.6, "isotope": "17O", "quadrupole_coupling_size_MHz": 0.576, "highest_NQR_line_MHz": 0.163}, "O2": {"Vzz_1e21_V_per_m2": -2.4, "asymmetry": 0.18, "isotope": "17O", "quadrupole_coupling_size_MHz": 1.48, "highest_NQR_line_MHz": 0.442}}}, "ground_state": {"method": "r²SCAN", "program": "dft", "energy_above_hull_meV_per_atom": 33, "magnetic_order": "none"}, "run_times": {"this_property": ["r²SCAN single point with electric field gradients (20 atoms, 196 k-points): 16 s on 4 vCPUs (AMD EPYC)."]}}